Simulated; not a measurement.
{"material": "AlN with La on 16.7% of the cation sites, as a (0001) film at +1% biaxial strain", "series": ["AlN with 8 X on cation sites, in a cell of 48 formula units, as a film at +1% strain: the element X changes", "AlN with n La on cation sites, in a cell of 48 formula units, as a film at +1% strain: the number n changes", "AlN with 8 La on cation sites, in a cell of 48 formula units, as a film: the strain changes", "Wurtzites with 8 La on cation sites, in a cell of 48 formula units, as a film at +1% strain: the host changes"], "method": "Plane-wave PAW DFT in our DFT code, with static nuclei, in a neutral periodic cell of 48 formula units, Al40La8N48. Structures were searched with the learned potential PET-MAD, which also proposed the steps, and relaxed on r²SCAN+rVV10's forces at the k-point (¼, ¼, ¼). Values in r²SCAN, PBEsol and LDA are each relaxed again in that functional, on its own lattice, and HSE06's are single points on the r²SCAN+rVV10 structures. Energies, gaps and charges are taken on four k-points that include Γ, after a search for lower electronic states, which also tries spin in the main method, and in the others if the gap is narrow. A gap is between the last filled and the first empty level there, a defect's included. The smooth cutoff is centred at 570 eV, or 510 eV in HSE06. The film is a bulk cell with no surfaces, whose plane is held at this strain from the same composition's stress-free wurtzite phase (positive is tensile). Its height is free. The cations are in one fixed quasi-random arrangement. Coordinations are Hoppe's effective ones, with their weighted bond lengths. The dopants' and vacancies' sites aren't searched again in the reversed state, so it can differ in energy. Uniform reversal is a climbing elastic band on which the columns of atoms along c are held in step. The atoms are otherwise free. A barrier is its top over the starting state. That top wasn't tested for a second unstable direction, so a lower way may lie beside it. The polarisation is half the charge that a reversal moves along c, by Berry phases. Those phases, and the images' and the reversed state's energies, are at (¼, ¼, ¼). The steepest slope is the field along c at which the band's own path would run downhill throughout. Nothing is relaxed in a field, so it only estimates the intrinsic coercive field. Real films switch by nuclei and moving walls, at lower fields. The free path holds no atoms, and its barrier depends on the cell's size. It was searched with PET-MAD, on which its way between the saddles rests. The other methods have only the saddle that is highest in the main one.", "known_errors": ["The checks against measurements give mean differences, for r²SCAN+rVV10 unless another method is named. Our marks were set beforehand. A value's is in brackets, and changes between compositions or stresses have to be within 50% of their size, with 80% going the right way.", "The polarisation, against the remanent one of AlScN, AlBN, AlYN, AlGdN, GaScN and ZnMgO films: 7% off on 15 values (mark 10%); the changes are 37% off; 6 of 6 go the right way. This met our marks.", "The steepest slope of a uniform reversal's energy against its polarisation, in stress-free cells, against alloy films' coercive fields: 4.0 times as large on 9 values (mark 50%). This missed our marks. In clamped AlScN it's 6 times. Films switch by nuclei and moving walls.", "That slope's relative changes, against those of coercive fields: the changes are 39% off; 12 of 14 go the right way. This met our marks.", "Barriers have no measured values. Other dopants weren't checked, nor the effects of vacancies.", "VASP's r²SCAN+rVV10 differs by 1% on 6 barriers (of 228 meV per formula unit on average).", "In undoped crystals, on 24 barriers (of 409 meV per formula unit on average), the differences from the RPA are 3% for r²SCAN+rVV10, 4% for r²SCAN, 8% for PBEsol, 4% for LDA and 2% for HSE06.", "The free path is searched twice, the second time harder, and the lower sound one is kept. ", "Our DFT code warns that the Berry phases' mesh is coarse, but 2×2×4 k-points changed 7 polarisations by 0.2% at most.", "Another quasi-random arrangement of the dopants changed 12 uniform barriers by 4% on average, and 19 meV per formula unit at most."], "starting_state": {"r²SCAN+rVV10": {"a_A": 3.278, "c_A": 5.156, "c_over_a": 1.573, "mean_u": 0.3853, "least_and_most_buckling_of_a_column_A": [0.09, 0.76], "volume_per_cation_site_A3": 23.99, "by_element": {"Al": {"coordination": 3.9, "bond_A": 1.923, "bader_charge_e": 2.48}, "La": {"coordination": 4.1, "bond_A": 2.35, "bader_charge_e": 1.82}, "N": {"coordination": 3.5, "bond_A": 1.933, "bader_charge_e": -2.37}}, "mean_stress_in_the_plane_GPa": 3.4}, "gap_eV": {"r²SCAN+rVV10": 2.8, "HSE06": 3.6}}, "uniform_reversal": {"by the layered hexagonal structure": {"motion": "Each buckled layer flattens, and buckles the other way.", "barrier_meV_per_formula_unit": {"r²SCAN+rVV10": 403.5, "r²SCAN": 399.0, "PBEsol": 370.5, "LDA": 384.4, "HSE06": 397.2}, "polarisation_uC_per_cm2": {"r²SCAN+rVV10": 118.1, "r²SCAN": 117.8, "PBEsol": 116.6, "LDA": 118.4}, "steepest_slope_as_a_field_there_and_back_MV_per_cm": {"r²SCAN+rVV10": [36.5, 34.6], "r²SCAN": [36.4, 34.7], "PBEsol": [32.7, 31.0], "LDA": [34.2, 32.4]}, "reversed_state's_energy_meV_per_formula_unit": {"r²SCAN+rVV10": 10.8, "r²SCAN": 10.5, "PBEsol": 10.1, "LDA": 10.7}, "r²SCAN+rVV10": {"anions'_mean_travel_against_the_cations_A": 1.184, "effective_charge_of_an_anion_over_that_travel_e": -2.99, "images": {"charge_switched_uC_per_cm2": [0.0, 1.8, 7.7, 23.2, 48.8, 81.9, 118.7, 156.4, 190.0, 215.0, 229.7, 234.8, 236.1], "energy_meV_per_formula_unit": [0.0, 5.4, 31.9, 109.2, 241.7, 360.7, 403.8, 356.2, 229.9, 104.8, 36.8, 15.0, 10.8], "largest_force_left_eV_per_A": 0.05}}, "top": {"r²SCAN+rVV10": {"a_A": 3.278, "c_A": 5.008, "c_over_a": 1.528, "mean_u": 0.5008, "least_and_most_buckling_of_a_column_A": [-0.04, 0.02], "volume_per_cation_site_A3": 23.3, "by_element": {"Al": {"coordination": 3.5, "bond_A": 1.864, "bader_charge_e": 2.49}, "La": {"coordination": 4.0, "bond_A": 2.323, "bader_charge_e": 1.81}, "N": {"coordination": 3.0, "bond_A": 1.864, "bader_charge_e": -2.38}}, "mean_stress_in_the_plane_GPa": -11.6}, "gap_eV": {"r²SCAN+rVV10": 2.44, "HSE06": 3.2}}}}, "lowest_free_path_found": {"search": "PET-MAD relaxed 10 paths, towards 1 reversed state. The one that was kept, by its r²SCAN+rVV10 top, began as the route by the layered hexagonal structure, taken by single columns. It has 19 high summits in PET-MAD, of which r²SCAN+rVV10 refined 1.", "barrier_meV_per_formula_unit": {"r²SCAN+rVV10": 46.2, "r²SCAN": 42.8, "PBEsol": 45.7, "LDA": 47.8, "HSE06": 42.7}, "PET-MAD": {"deepest_well_on_the_way_under_both_polar_states_meV_per_formula_unit": 3}, "r²SCAN+rVV10": {"barrier_eV_per_cell": 2.22, "barrier_over_the_lowest_uniform_one": 0.11, "columns_at_the_top": {"under a fifth of the way": 6, "on their way": 1, "over four fifths of the way": 17}}, "top": {"r²SCAN+rVV10": {"a_A": 3.278, "c_A": 5.226, "c_over_a": 1.594, "mean_u": 0.547, "least_and_most_buckling_of_a_column_A": [-0.77, 0.81], "volume_per_cation_site_A3": 24.31, "by_element": {"Al": {"coordination": 3.9, "bond_A": 1.916, "bader_charge_e": 2.48}, "La": {"coordination": 4.3, "bond_A": 2.37, "bader_charge_e": 1.83}, "N": {"coordination": 3.4, "bond_A": 1.922, "bader_charge_e": -2.37}}, "mean_stress_in_the_plane_GPa": 2.7}, "gap_eV": {"r²SCAN+rVV10": 2.59, "HSE06": 3.34}}}, "changes": {"from": "AlN with La on 16.7% of the cation sites, as a (0001) film at 0% biaxial strain", "the barrier to uniform reversal by the layered hexagonal structure, in meV per formula unit": {"r²SCAN+rVV10": -32.7, "r²SCAN": -29.6, "PBEsol": -39.9, "LDA": -40.0, "HSE06": -34.3, "methods_agree_on_the_sign": "yes"}, "the barrier on the lowest free path found, in meV per formula unit": {"r²SCAN+rVV10": 1.9, "r²SCAN": 2.3, "PBEsol": 1.0, "LDA": 1.2, "HSE06": 2.3, "methods_agree_on_the_sign": "too close to tell"}, "the polarisation that reverses by the layered hexagonal structure, in μC/cm²": {"r²SCAN+rVV10": -4.2, "r²SCAN": -4.1, "PBEsol": -4.5, "LDA": -4.7, "methods_agree_on_the_sign": "yes"}}, "r²SCAN+rVV10_structure_at_the_top_by_the_layered_hexagonal_structure": {"cell_A": [[9.833, 0.0, 0.0], [0.0, 11.354, 0.0], [0.0, 0.0, 10.016]], "fractional_positions": {"Al": "0.9935 0.0020 0.9449; 0.1531 0.2374 0.9607; 0.9981 0.1614 0.2200; 0.1714 0.4106 0.1552; 0.9943 0.9995 0.5093; 0.1434 0.2476 0.4773; 0.9878 0.1649 0.7321; 0.1580 0.3949 0.7623; 0.9987 0.4970 0.9298; 0.1536 0.7585 0.9659; 0.0181 0.6823 0.2087; 0.1608 0.9370 0.1721; 0.9877 0.5004 0.5312; 0.1542 0.7537 0.4689; 0.9892 0.6726 0.7478; 0.1579 0.9262 0.7624; 0.3347 0.0033 0.9591; 0.5073 0.2498 0.9890; 0.3255 0.1783 0.1804; 0.5166 0.3998 0.1945; 0.5004 0.2528 0.4376; 0.3272 0.1612 0.7525; 0.3438 0.4871 0.9708; 0.4955 0.7465 0.9279; 0.4954 0.9443 0.2253; 0.5074 0.7553 0.5095; 0.5025 0.9229 0.7195; 0.8303 0.2548 0.9640; 0.6762 0.1617 0.2509; 0.6699 0.9992 0.4816; 0.8327 0.2508 0.4979; 0.6654 0.1552 0.7013; 0.8333 0.4153 0.7295; 0.6759 0.5000 0.9675; 0.8393 0.7428 0.9681; 0.8545 0.9221 0.2714; 0.6694 0.5054 0.4711; 0.8453 0.7453 0.4958; 0.6802 0.6719 0.7296; 0.8333 0.9134 0.6953", "La": "0.3198 0.0115 0.4726; 0.5172 0.3996 0.7039; 0.3288 0.6632 0.2123; 0.2955 0.4762 0.4275; 0.3074 0.6597 0.7120; 0.6761 0.9901 0.9852; 0.8743 0.4265 0.2420; 0.6677 0.6853 0.2198", "N": "0.0045 0.0070 0.2267; 0.1502 0.2488 0.1802; 0.9943 0.1588 0.5047; 0.0977 0.3945 0.4634; 0.9912 0.0005 0.7281; 0.1576 0.2340 0.7582; 0.9813 0.1632 0.9486; 0.1612 0.4102 0.9574; 0.0794 0.5347 0.2273; 0.1511 0.7794 0.1595; 0.0112 0.6577 0.5042; 0.1317 0.9055 0.4729; 0.0038 0.4959 0.7353; 0.1305 0.7713 0.7758; 0.9907 0.6548 0.9532; 0.1645 0.9405 0.9638; 0.3292 0.0162 0.2024; 0.5064 0.2349 0.2124; 0.3206 0.2219 0.4576; 0.5271 0.4122 0.4373; 0.3215 0.9997 0.7304; 0.4952 0.2057 0.7131; 0.3366 0.1707 0.9748; 0.5095 0.4091 0.9613; 0.3455 0.4530 0.1735; 0.4880 0.7943 0.2160; 0.3304 0.6981 0.4717; 0.5194 0.9141 0.5126; 0.3092 0.4651 0.7213; 0.5203 0.7541 0.7221; 0.3363 0.6554 0.9605; 0.4732 0.9047 0.9337; 0.6742 0.9973 0.2504; 0.8397 0.2321 0.2543; 0.6627 0.1658 0.4719; 0.8219 0.4223 0.5086; 0.6778 0.9971 0.7174; 0.8223 0.2505 0.7071; 0.6715 0.1866 0.9806; 0.8466 0.4128 0.9636; 0.6648 0.4880 0.1738; 0.8743 0.7617 0.2690; 0.6682 0.6650 0.4860; 0.8339 0.9181 0.4866; 0.6993 0.5181 0.7644; 0.8363 0.7526 0.6950; 0.6686 0.6795 0.9629; 0.8717 0.8928 0.9807"}}, "run_times": ["one route's r²SCAN+rVV10 relaxations and elastic bands in our DFT code, with starts and steps from PET-MAD (96 atoms): 1,866 s on 8 vCPUs (Intel Xeon).", "a search for paths with PET-MAD, and its r²SCAN+rVV10 saddles in our DFT code, 2 runs (96 atoms): 2,161 to 4,339 s each on 16 vCPUs (AMD EPYC).", "r²SCAN+rVV10 single points in our DFT code, with a search for lower electronic states and Bader charges (96 atoms): 667 s on 8 vCPUs (Intel Xeon).", "the phases, bands and saddle relaxed again in r²SCAN, in our DFT code, with steps from PET-MAD (96 atoms): 628 s on 8 vCPUs (Intel Xeon).", "r²SCAN single points in our DFT code, with a search for lower electronic states (96 atoms): 111 s on 8 vCPUs (Intel Xeon).", "the phases, bands and saddle relaxed again in PBEsol, in our DFT code, with steps from PET-MAD (96 atoms): 976 s on 8 vCPUs (Intel Xeon).", "PBEsol single points in our DFT code, with a search for lower electronic states (96 atoms): 140 s on 8 vCPUs (Intel Xeon).", "the phases, bands and saddle relaxed again in LDA, in our DFT code, with steps from PET-MAD (96 atoms): 1,413 s on 8 vCPUs (Intel Xeon).", "LDA single points in our DFT code, with a search for lower electronic states (96 atoms): 42 s on 8 vCPUs (AMD EPYC).", "HSE06 single points in our DFT code, with a search for lower electronic states (96 atoms): 489 s on 16 vCPUs (AMD EPYC).", "r²SCAN+rVV10 single points in our DFT code, with a search for lower electronic states and Berry phases (96 atoms): 232 s on 8 vCPUs (AMD EPYC 9755).", "r²SCAN single points in our DFT code, with a search for lower electronic states and Berry phases (96 atoms): 262 s on 8 vCPUs (Intel Xeon).", "PBEsol single points in our DFT code, with a search for lower electronic states and Berry phases (96 atoms): 418 s on 8 vCPUs (Intel Xeon).", "LDA single points in our DFT code, with a search for lower electronic states and Berry phases (96 atoms): 242 s on 8 vCPUs (Intel Xeon)."]}